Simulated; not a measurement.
{"formula": "SrGeO3", "space_group": "P2_12_12_1", "property": "Pockels effect", "method": {"name": "r²SCAN perturbation theory for χ⁽²⁾, the Raman tensors, the Born charges and the vibrations at Γ, in a clamped cell at 0 K and at low optical frequency", "program": "The DFT code, with our own scripts for combining those by Veithen, Gonze and Ghosez's formula", "known_error": "In our tests on ten bulk crystals with gaps over 1.5 eV in r²SCAN, a main entry was typically 16% from the measured one and 0.6 to 1.3 times it, but three or four times off against films of AlN and GaN, and other entries were rougher."}, "notes": ["r is in Voigt's notation, with x, y and z along a, b and c. Symmetry gives the entries that aren't listed, and all change sign in the inverted crystal.", "Each largest value is over all polarisations of the light and directions of the field. The field's sense, which isn't given, is the one that makes r positive, and its parts' signs follow that.", "A field E changes the refractive index n by −n³rE/2.", "The remaining notes are on the crystal's structure and ground state.", "The gap in r²SCAN is typically 20 to 30% too narrow, by our tests."], "caution": "The crystal's structure or ground state is in some doubt; see the notes after the results.", "values": {"largest_r_pm_per_V": 0.65, "largest_n3r_pm_per_V": 3.45, "largest_n3r_over_the_permittivity_along_the_field_pm_per_V": 0.35, "of_the_largest_r": {"light_polarised": "at θ = 66° from z and φ = 44° from x", "field": "at θ = 35° from z and φ = 50° from x", "electrons_part_pm_per_V": 0.18, "ions_part_pm_per_V": 0.46, "clamped_permittivity_along_the_field": 9.84, "vibrations_that_give_most": [{"frequency_cm-1": 313, "part_pm_per_V": 0.24, "kinetic_energy": "84% on O and 15% on Ge"}, {"frequency_cm-1": 275, "part_pm_per_V": -0.22, "kinetic_energy": "67% on O and 32% on Ge"}, {"frequency_cm-1": 163, "part_pm_per_V": 0.16, "kinetic_energy": "63% on Sr, 23% on O and 14% on Ge"}]}, "of_the_largest_n3r_over_the_permittivity": {"light_polarised": "at θ = 71° from z and φ = 44° from x", "field": "at θ = 27° from z and φ = 59° from x", "refractive_index": 1.746, "r_pm_per_V": 0.64, "electrons_part_pm_per_V": 0.18, "ions_part_pm_per_V": 0.47, "clamped_permittivity_along_the_field": 9.74, "vibrations_that_give_most": [{"frequency_cm-1": 313, "part_pm_per_V": 0.27, "kinetic_energy": "84% on O and 15% on Ge"}, {"frequency_cm-1": 275, "part_pm_per_V": -0.25, "kinetic_energy": "67% on O and 32% on Ge"}]}, "r_pm_per_V": {"r63": 0.64, "r52": 0.54, "r41": 0.46}, "electrons_parts_pm_per_V": {"r63": 0.16, "r52": 0.17, "r41": 0.17}, "ions_parts_pm_per_V": {"r63": 0.47, "r52": 0.37, "r41": 0.3}, "refractive_indices_for_light_polarised": {"along a": 1.75, "along b": 1.745, "along c": 1.736}}, "structure": {"cell": {"a": 4.379, "b": 5.532, "c": 12.379}, "sites": [["Sr", "4a", 0.2186, 0.1742, 0.3635], ["Ge", "4a", 0.1769, 0.8152, 0.5806], ["O", "4a", 0.2292, 0.2841, 0.9453], ["O", "4a", 0.2308, 0.1236, 0.585], ["O", "4a", 0.2523, 0.3805, 0.1855]], "relaxed_in": "r²SCAN", "starting_structure": "a guess, made by putting other elements into another crystal's structure, and relaxing or resizing it with learned potentials"}, "ground_state": {"method": "r²SCAN", "program": "dft", "energy_above_hull_meV_per_atom": 38, "magnetic_order": "none"}, "notes_on_the_results": {"notes": ["The electrons' response keeps r²SCAN's own gap, which is about 4.3 eV on its k-mesh, though a mesh can miss the band edges. The cell is clamped, as above its acoustic resonances, so the part that a piezoelectric strain adds is left out.", "The product n³r is largest for about the same light and field as r.", "The remaining notes are on the crystal's structure and ground state.", "The crystal lies 38 meV per atom above another structure of this formula, a measured one (COD 1530475) in space group P-1."]}, "run_times": {"this_property": ["r²SCAN DFPT Raman tensors and χ⁽²⁾ with their ground state (20 atoms, 24 k-points, 60-point k-mesh for the density and further k-points of its own for the field's response): 68 s on 16 vCPUs (AMD EPYC).", "r²SCAN DFPT Γ-point phonons, permittivity and Born charges with their ground state (20 atoms, 32 k-points, further k-points of its own for the field's response): 39 s on 16 vCPUs (AMD EPYC).", "Together these used 29 vCPU-minutes."]}}